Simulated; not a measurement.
{"formula": "YSc5P6", "space_group": "C2/m", "property": "electric field gradients and quadrupole couplings", "method": {"name": "r²SCAN", "program": "dft", "known_error": "In our tests on 74 crystals, 83 quadrupole couplings of various elements lay typically 10% from the measured ones, and within 25% four times in five, though small ones can be far off."}, "notes": ["The gradients are for atoms at rest. Vzz is the tensor's principal value of largest size. A coupling is the size of eQVzz/h, for the isotope's tabulated quadrupole moment Q (Stone, IAEA, INDC(NDS)-0833, 2021). A site's number counts its element's sites in the structure's order."], "caution": "Some of these results are doubtful; see the notes after them.", "values": {"sites": {"Y": {"Vzz_1e21_V_per_m2": 0.06, "asymmetry": 0.63}, "Sc1": {"Vzz_1e21_V_per_m2": -1.18, "asymmetry": 0.1, "Vzz_axis": "towards a neighbouring P", "isotope": "45Sc", "quadrupole_coupling_size_MHz": 6.3, "highest_NQR_line_MHz": 1.35}, "Sc2": {"Vzz_1e21_V_per_m2": 0.06, "asymmetry": 0.29, "Vzz_axis": "along c", "isotope": "45Sc", "quadrupole_coupling_size_MHz": 0.322, "highest_NQR_line_MHz": 0.068}, "Sc3": {"Vzz_1e21_V_per_m2": 0.65, "asymmetry": 0.02, "Vzz_axis": "towards a neighbouring P", "isotope": "45Sc", "quadrupole_coupling_size_MHz": 3.43, "highest_NQR_line_MHz": 0.736}, "P1": {"Vzz_1e21_V_per_m2": -0.97, "asymmetry": 0.1}, "P2": {"Vzz_1e21_V_per_m2": -0.99, "asymmetry": 0.1}}}, "structure": {"cell": {"a": 6.592, "b": 11.42, "c": 6.594, "beta": 109.52}, "sites": [["Y", "2a", 0, 0, 0], ["Sc", "2d", 0, 0.5, 0.5], ["Sc", "4g", 0, 0.3329, 0], ["Sc", "4h", 0, 0.1649, 0.5], ["P", "4i", 0.2571, 0, 0.7453], ["P", "8j", 0.2437, 0.329, 0.7444]], "relaxed_in": "r²SCAN", "starting_structure": "a calculated one from the Alexandria database"}, "ground_state": {"method": "r²SCAN", "program": "dft", "energy_above_hull_meV_per_atom": 17, "magnetic_order": "none"}, "notes_on_the_results": {"notes": ["At Sc2, a coarser mesh of k-points changes the gradient by 33%.", "At Y, P1 and P2, a coarser mesh of k-points may change the gradient by up to a quarter, or by 0.04 × 10²¹ V/m² where it is small."]}, "run_times": {"this_property": ["r²SCAN single point with electric field gradients, 2 runs (12 atoms): 9 s (448 k-points) and 17 s (840 k-points) on 16 vCPUs (AMD EPYC)."]}}